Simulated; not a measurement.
{"formula": "La3Y5Se8", "space_group": "R-3m", "property": "orbital make-up of the electronic states", "method": {"name": "r²SCAN+rVV10, with Löwdin's projections of the states", "program": "our DFT code", "known_error": "In our tests on 61 crystals, our DFT code and VASP agreed within 0.05 eV on a centre and 1 point on a share nine times in ten, but another choice of orbitals often changes a share by 10 to 60% of itself, and typically moves a centre by 0.1 eV, or by 0.3 for an early metal's d and 0.7 for a metal's p."}, "notes": ["Our DFT code projects the states on free atoms' orbitals, made orthogonal by Löwdin's method, and our own script averages over energy, so counts and shares are approximate.", "A shell's centre is the mean energy of the middle 80% of its filled states, over all its element's atoms, and its marks are the means around their 10% and 90% points. Its count includes its share of the bonds, so a formally empty shell has one too.", "Energies are from the Fermi level, and states are counted down to −12 eV, or −17 for La 5d, Y 4d and Se 4p. A shell may have gaps between its marks, so its centre is a mean and needn't be a level. Weight in a distant band can pull a mark far out, and the centre too.", "Densities of states are of both spins, and are converged to about 5%, except beside narrow peaks and in dips. Those at the Fermi level are averaged over about 0.1 eV, so beside a steep edge they take in its tail.", "The rest of the states lies in shells that aren't named, such as most elements' outer s, or in no orbital, as between the atoms. Most metals' empty p shells aren't projected on, so their neighbours' counts and shares take in part of that weight.", "The d shells of La and Y are wide enough to take in part of the neighbours' states, so their weight in the filled states and at the Fermi level can be too high.", "The f shell of La is empty in the free atom, so its count is mixed in from other states, and its weight in the filled states and at the Fermi level depends much on the projection.", "These states are calculated without spin–orbit coupling, which would split Se 4p."], "structure": {"cell": {"a": 8.256, "c": 20.535}, "sites": [["La", "9d", 0.5, 0, 0.5], ["Y", "3a", 0, 0, 0], ["Y", "3b", 0, 0, 0.5], ["Y", "9e", 0.5, 0, 0], ["Se", "6c", 0, 0, 0.2565], ["Se", "18h", 0.1625, 0.8375, 0.5876]], "relaxed_in": "r²SCAN+rVV10", "starting_structure": "a calculated one from the Alexandria database"}, "values": {"filled_shells": {"La 5d": {"electrons_per_atom": 2.2, "centre_eV": null, "lower_mark_eV": null, "upper_mark_eV": -0.3}, "La 4f": {"electrons_per_atom": 0.2, "centre_eV": -2.25, "lower_mark_eV": -5.2, "upper_mark_eV": -0.1}, "Y 4d": {"electrons_per_atom": 2.1, "centre_eV": null, "lower_mark_eV": null, "upper_mark_eV": -0.3}, "Se 4p": {"electrons_per_atom": 4.5, "centre_eV": -4.97, "lower_mark_eV": -6.1, "upper_mark_eV": -4.1}}, "states_at_the_fermi_level_per_eV_per_atom": 0.5, "mean_states_per_eV_per_atom_in_ranges_from_the_fermi_level": {"−1.5 to 0 eV": 0.3, "−0.3 to 0 eV": 0.48, "0 to 0.3 eV": 0.61, "0 to 1.5 eV": 0.89}, "shares_at_the_fermi_level_percent": {"Y 4d": 47, "La 5d": 30, "La 4f": 8, "Se 4p": 7, "the rest": 7}, "states_at_the_fermi_level_per_eV_per_atom_of_its_element": {"La 5d": 0.81, "La 4f": 0.23, "Y 4d": 0.75, "Se 4p": 0.072}}, "ground_state": {"method": "r²SCAN+rVV10", "program": "our DFT code", "energy_above_hull_meV_per_atom": 9, "magnetic_order": "none"}, "notes_on_the_results": {"notes": ["Part of La 5d lies far down, among the s bands, which pull its lower mark down to −10.1 eV, and can pull its centre too, which comes out at −3.49 eV, so neither is given as a value.", "Part of Y 4d lies far down, among the s bands, which pull its lower mark down to −10.3 eV, and can pull its centre too, which comes out at −3.68 eV, so neither is given as a value.", "Within 1.5 eV of the Fermi level the density of states, per eV and atom and averaged over about 0.1 eV, is highest (2.36) at the upper end of that range. Within 1.5 eV of the Fermi level it is lowest (0.14) at the lower end of that range."]}, "run_times": {"this_property": ["Our DFT code, r²SCAN+rVV10 single point with density of states (16 atoms, 6×6×6 k-mesh, 10×10×10 k-mesh for the density of states): 49 s on 16 vCPUs (AMD EPYC)."]}}